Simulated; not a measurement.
{"formula": "Pd3Zn", "space_group": "Pmmn", "property": "orbital make-up of the electronic states", "method": {"name": "r²SCAN, with Löwdin's projections of the states", "program": "our DFT code", "known_error": "In our tests on 61 crystals, our DFT code and VASP agreed within 0.05 eV on a centre and 1 point on a share nine times in ten, but another choice of orbitals often changes a share by 10 to 60% of itself, and typically moves a centre by 0.1 eV, or by 0.3 for an early metal's d and 0.7 for a metal's p."}, "notes": ["Our DFT code projects the states on free atoms' orbitals, made orthogonal by Löwdin's method, and our own script averages over energy, so counts and shares are approximate.", "A shell's centre is the mean energy of the middle 80% of its filled states, over all its element's atoms, and its marks are the means around their 10% and 90% points. Its count includes its share of the bonds, so a formally empty shell has one too.", "In our tests against measurement (in arXiv:1505.05245 and arXiv:2007.11150), r²SCAN put the d states of Zn and Cd 1.6 to 3.2 eV too high.", "Energies are from the Fermi level, and states are counted down to −12 eV, or −17 for Zn 3d. A shell may have gaps between its marks, so its centre is a mean and needn't be a level. Weight in a distant band can pull a mark far out, and the centre too.", "Densities of states are of both spins, and are converged to about 5%, except beside narrow peaks and in dips. Those at the Fermi level are averaged over about 0.1 eV, so beside a steep edge they take in its tail.", "The rest of the states lies in shells that aren't named, such as most elements' outer s, or in no orbital, as between the atoms. Most metals' empty p shells aren't projected on, so their neighbours' counts and shares take in part of that weight."], "structure": {"origin_choice": 2, "cell": {"a": 4.493, "b": 5.516, "c": 4.702}, "sites": [["Pd", "2a", 0.25, 0.25, 0.1643], ["Pd", "4e", 0.25, 0.5024, 0.6704], ["Zn", "2b", 0.25, 0.75, 0.1696]], "relaxed_in": "r²SCAN", "starting_structure": "a calculated one from the Open Quantum Materials Database"}, "values": {"filled_shells": {"Pd 4d": {"electrons_per_atom": 9.5, "centre_eV": -2.56, "lower_mark_eV": -4.5, "upper_mark_eV": -0.6}, "Zn 3d": {"electrons_per_atom": 10.0, "centre_eV": -7.0, "lower_mark_eV": -7.1, "upper_mark_eV": -6.4}}, "states_at_the_fermi_level_per_eV_per_atom": 0.71, "mean_states_per_eV_per_atom_in_ranges_from_the_fermi_level": {"−1.5 to 0 eV": 1.44, "−0.3 to 0 eV": 1.08, "0 to 0.3 eV": 0.49, "0 to 1.5 eV": 0.32}, "shares_at_the_fermi_level_percent": {"Pd 4d": 81, "the rest": 19}, "states_at_the_fermi_level_per_eV_per_atom_of_its_element": {"Pd 4d": 0.76, "Zn 3d": 0.007}}, "ground_state": {"method": "r²SCAN", "program": "our DFT code", "energy_above_hull_meV_per_atom": 31, "magnetic_order": "none"}, "notes_on_the_results": {"notes": ["Within 1.5 eV of the Fermi level the density of states, per eV and atom and averaged over about 0.1 eV, is highest (2.04) at −1.10 eV. Within 1.5 eV of the Fermi level it is lowest (0.26) at the upper end of that range.", "The remaining notes are on the crystal's structure and ground state.", "Another structure of this formula, one from the Materials Project in space group I4/mmm, lies 7 meV per atom below the crystal."]}, "run_times": {"this_property": ["Our DFT code, r²SCAN single point with density of states (8 atoms, 448 k-points, 2,520-point k-mesh for the density of states): 51 s on 16 vCPUs (Intel Xeon)."]}}